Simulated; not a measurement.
{"formula": "Mg2CoWO6", "space_group": "P2_1/c", "property": "Bader charges", "method": {"name": "r²SCAN+U (U = 2.3 eV on Co and 3 eV on W), with Bader's analysis of the density", "program": "our DFT code", "known_error": "In our tests on over 100 crystals, our DFT code's and VASP's mean charges of an element differed by 0.01 e in the median, and by about 0.3 e at most, in perchlorates, where our DFT code's match a calculation with all the electrons."}, "notes": ["A Bader charge is not an oxidation state: in a salt it's usually smaller, and in an alloy it also counts how the atoms share the space.", "Our own script averages the atoms' charges, and gives any maximum of the density on a bond between two like atoms of a non-metal or metalloid to those atoms.", "The values leave out spin–orbit coupling.", "The remaining notes are on the crystal's structure and ground state.", "In our tests on oxides, the gap in r²SCAN with a U missed measured ones by 0.5 eV on average, and was about as often too wide as too narrow.", "r²SCAN+U can choose the wrong magnetic order, or give one to a crystal that really has none."], "values": {"mean_charges_e": {"Mg": 1.77, "Co": 1.44, "W": 3.2, "O": -1.36}, "mean_basin_volumes_Å3": {"Mg": 4.9, "Co": 9.2, "W": 8.4, "O": 12.6}}, "structure": {"cell": {"a": 5.107, "b": 5.279, "c": 9.187, "beta": 123.55}, "sites": [["Mg", "4e", 0.2243, 0.0502, 0.7308], ["Co", "2a", 0, 0, 0], ["W", "2d", 0.5, 0, 0.5], ["O", "4e", 0.1348, 0.1763, 0.4504], ["O", "4e", 0.2438, 0.701, 0.409], ["O", "4e", 0.401, 0.0856, 0.2695]], "relaxed_in": "r²SCAN+U (U = 2.3 eV on Co and 3 eV on W)", "starting_structure": "a calculated one from the Materials Project"}, "ground_state": {"method": "r²SCAN+U", "program": "our DFT code", "energy_above_hull_meV_per_atom": 72, "magnetic_order": "antiferromagnetic"}, "notes_on_the_results": {"notes": ["The remaining notes are on the crystal's structure and ground state.", "Another structure of this formula, one from the Materials Project in space group R3, lies 41 meV per atom below the crystal."]}, "run_times": {"this_property": ["Our DFT code, r²SCAN+U single point with Bader charges (40 atoms, 96 k-points, spin-polarised): 95 s on 16 vCPUs (AMD EPYC)."]}}